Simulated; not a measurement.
{"formula": "Na2CdCl4", "space_group": "Pbam", "property": "electric field gradients and quadrupole couplings", "method": {"name": "r²SCAN", "program": "dft", "known_error": "In our tests on 74 crystals, 83 quadrupole couplings of various elements lay typically 10% from the measured ones, and within 25% four times in five, though small ones can be far off."}, "notes": ["The gradients are for atoms at rest. Vzz is the tensor's principal value of largest size. A coupling is the size of eQVzz/h, for the isotope's tabulated quadrupole moment Q (Stone, IAEA, INDC(NDS)-0833, 2021). A site's number counts its element's sites in the structure's order.", "The remaining notes are on the crystal's structure and ground state.", "The gap of a halide in r²SCAN is typically 25 to 35% too narrow, by our tests."], "caution": "Some of these results are doubtful; see the notes after them.", "structure": {"cell": {"a": 7.002, "b": 11.986, "c": 3.928}, "sites": [["Na", "4g", 0.0877, 0.3178, 0], ["Cd", "2b", 0, 0, 0.5], ["Cl", "4g", 0.2478, 0.0434, 0], ["Cl", "4h", 0.1254, 0.7964, 0.5]], "relaxed_in": "r²SCAN", "starting_structure": "a calculated one from the Materials Project"}, "values": {"sites": {"Na": {"Vzz_1e21_V_per_m2": 0.42, "asymmetry": 0.83, "isotope": "23Na", "quadrupole_coupling_size_MHz": 1.06, "highest_NQR_line_MHz": 0.586}, "Cd": {"Vzz_1e21_V_per_m2": -4.02, "asymmetry": 0.59}, "Cl1": {"Vzz_1e21_V_per_m2": -5.59, "asymmetry": 0.28, "Vzz_axis": "towards a neighbouring Na", "isotope": "35Cl", "quadrupole_coupling_size_MHz": 11.0, "highest_NQR_line_MHz": 5.59}, "Cl2": {"Vzz_1e21_V_per_m2": 5.12, "asymmetry": 0.03, "Vzz_axis": "towards a neighbouring Cd", "isotope": "35Cl", "quadrupole_coupling_size_MHz": 10.1, "highest_NQR_line_MHz": 5.06}}}, "ground_state": {"method": "r²SCAN", "program": "dft", "energy_above_hull_meV_per_atom": 5, "magnetic_order": "none"}, "notes_on_the_results": {"notes": ["By Löwdin's projections, Cl1's p orbital along the axis of Vzz holds 1.95 electrons, and the two across it 1.88 each on average; Cl2's p orbital along the axis of Vzz holds 1.87 electrons, and the two across it 1.94 each on average. These counts move charge from anions to cations, so they compare only between sites with like neighbours, and to about 0.03 electron. In our tests an imbalance of under 0.2 electron followed the gradient poorly.", "Where the asymmetry is near 1, Vzz's sign and axis say little.", "The remaining notes are on the crystal's structure and ground state.", "Learned potentials relaxed some other structures of this formula and put them higher, and DFT didn't calculate them, so one may still be lower."]}, "run_times": {"this_property": ["r²SCAN single point with electric field gradients (14 atoms, 112 k-points): 13 s on 4 vCPUs (AMD EPYC).", "r²SCAN single point (14 atoms, 112 k-points): 22 s on 4 vCPUs (AMD EPYC).", "Together these used 2.3 vCPU-minutes."]}}